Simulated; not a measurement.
{"formula": "La3MnSe6", "space_group": "Cmc2_1", "property": "band gap", "method": {"name": "HSE06, without phonons or spin–orbit coupling", "program": "dft", "known_error": "In our tests HSE06 and r²SCAN disagreed on which magnets are half-metals, as on Co₂MnSi and Co₂FeSi, and we have no test of one spin's gap against measurement."}, "notes": ["HSE06 exaggerates a metal's splitting of the spins, and can make a half-metal of one that really has no such gap, or no moments.", "The calculation keeps the crystal's symmetry, so it could miss a gap that needs orbitals or charges to order, or atoms to pair.", "The remaining notes are on the crystal's structure and ground state.", "Without a U, r²SCAN+rVV10 can turn an insulating sulfide or selenide with moments into a metal, as r²SCAN did GaV₄S₈ in our tests, though most such metals had no gap in HSE06 either.", "r²SCAN+rVV10 can give a metal moments that are too large, or that the real one lacks, and can choose the wrong order."], "structure": {"cell": {"a": 11.627, "b": 14.097, "c": 7.106}, "sites": [["La", "4a", 0, 0.1037, 0], ["La", "8b", 0.1834, 0.4, 0.0846], ["Mn", "4a", 0, 0.3036, 0.6255], ["Se", "4a", 0, 0.2803, 0.2813], ["Se", "4a", 0, 0.4615, 0.7789], ["Se", "8b", 0.1606, 0.0276, 0.2935], ["Se", "8b", 0.1663, 0.24, 0.7916]], "relaxed_in": "r²SCAN+rVV10", "starting_structure": "a calculated one from the Alexandria database"}, "values": {"band_gap_eV": 0.0, "gap_of_one_spin_eV": 2.79}, "ground_state": {"method": "r²SCAN+rVV10", "program": "dft", "energy_above_hull_meV_per_atom": 112, "band_gap_eV": 0.0, "magnetic_order": "ferromagnetic"}, "notes_on_the_results": {"notes": ["It is a half-metal in HSE06: the minority spin has a gap of 2.79 eV, with the Fermi level about 0.5 eV above the gap's lower edge.", "In r²SCAN+rVV10 it is a half-metal too."]}, "run_times": {"this_property": ["HSE06 single point with band energies, 2 runs (20 atoms, 36 k-points, bands at 15 k-points, spin-polarised): 3.8 to 3.9 min each on 32 vCPUs (AMD EPYC).", "PBEsol+U single point, 2 runs (20 atoms, 6 k-points, spin-polarised): 15 to 17 s each on 4 vCPUs (AMD EPYC).", "PBEsol+U search for the lowest filling of the orbitals (20 atoms, 6 k-points, spin-polarised, light settings): 27 s on 4 vCPUs (AMD EPYC).", "Together these used 4.1 vCPU-hours."]}}